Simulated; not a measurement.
{"formula": "ScFeGe", "space_group": "P4/nmm", "property": "electric field gradients and quadrupole couplings", "method": {"name": "r²SCAN", "program": "dft", "known_error": "In our tests on 74 crystals, none a known magnet or with a U, 83 quadrupole couplings lay typically 10% from the measured ones, but small ones can be far off, and in four salts with nearly degenerate d orbitals Fe's Mössbauer splittings were mostly 1.6 to 3 times too large."}, "notes": ["The gradients are for atoms at rest. Vzz is the tensor's principal value of largest size. A coupling is the size of eQVzz/h, for the isotope's tabulated quadrupole moment Q (Stone, IAEA, INDC(NDS)-0833, 2021).", "The remaining notes are on the crystal's structure and ground state.", "r²SCAN puts the magnetic metals Cr, Fe and Co too low in energy beside many of their compounds, so one that has been made can seem unstable, most of all where that element is among its competing phases.", "r²SCAN can give a metal moments that are too large, or that the real one lacks, and can choose the wrong order."], "caution": "Some of these results are doubtful; see the notes after them.", "structure": {"origin_choice": 2, "cell": {"a": 3.808, "c": 6.876}, "sites": [["Sc", "2c", 0.25, 0.25, 0.3349], ["Fe", "2a", 0.75, 0.25, 0], ["Ge", "2c", 0.25, 0.25, 0.7507]], "relaxed_in": "r²SCAN", "starting_structure": "a calculated one from the Alexandria database"}, "values": {"sites": {"Sc": {"Vzz_1e21_V_per_m2": -0.23, "asymmetry": 0.0, "Vzz_axis": "along c (towards a neighbouring Ge)", "isotope": "45Sc", "quadrupole_coupling_size_MHz": 1.2, "highest_NQR_line_MHz": 0.257}, "Fe": {"Vzz_1e21_V_per_m2": 1.37, "asymmetry": 0.1}, "Ge": {"Vzz_1e21_V_per_m2": 1.97, "asymmetry": 0.0, "isotope": "73Ge", "quadrupole_coupling_size_MHz": 9.32, "highest_NQR_line_MHz": 1.55}}}, "ground_state": {"method": "r²SCAN", "program": "dft", "energy_above_hull_meV_per_atom": 4, "magnetic_order": "antiferromagnetic", "kind_of_order_is_decided_in_this_method": false}, "notes_on_the_results": {"notes": ["At Sc, a coarser mesh of k-points changes the gradient by 6%.", "At Fe and Ge, a coarser mesh of k-points may change the gradient by up to a quarter, or by 0.04 × 10²¹ V/m² where it is small.", "The gradients are those of the magnetic state, whose order, uneven filling of the orbitals or slight distortion can give a site a gradient or an asymmetry that the structure's symmetry forbids. Where it makes a site's atoms differ, the largest is given. Vzz runs from −0.23 to −0.19 at Sc and from +1.60 to +1.97 at Ge. An NQR line leaves out the hyperfine field of that order, which would split it.", "The remaining notes are on the crystal's structure and ground state.", "The magnetic order is undecided, since the lowest states are too close to rank with confidence."]}, "run_times": {"this_property": ["r²SCAN single point with electric field gradients, 2 runs (24 atoms, spin-polarised): 75 s (242 k-points) and 2.2 min (576 k-points) on 16 vCPUs (Intel Xeon)."]}}